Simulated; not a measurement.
{"formula": "CeCuIn", "space_group": "P-62m", "property": "Bader charges", "method": {"name": "r²SCAN, with Bader's analysis of the density", "program": "our DFT code", "known_error": "In our tests on over 100 crystals, our DFT code's and VASP's mean charges of an element differed by 0.01 e in the median, and by about 0.3 e at most, in perchlorates, where our DFT code's match a calculation with all the electrons."}, "notes": ["Sites are numbered by element in the order of the structure's list, and are given only where an element's atoms differ by 0.05 e or more.", "A Bader charge is not an oxidation state: in a salt it's usually smaller, and in an alloy it also counts how the atoms share the space.", "Our own script averages the atoms' charges, and gives any maximum of the density on a bond between two like atoms of a non-metal or metalloid to those atoms.", "Electrons between the atoms, as in an electride, count as an atom's unless the density has a maximum there.", "The remaining notes are on the crystal's structure and ground state.", "r²SCAN leaves the 4f electron of trivalent Ce at the Fermi level, which can make an insulator a metal. A partly filled 4f shell has several states in r²SCAN, and a calculation can end in one that is up to 0.1 eV per atom above the lowest.", "r²SCAN can give a metal moments that are too large, or that the real one lacks, and can choose the wrong order."], "caution": "The crystal's structure or ground state is in some doubt; see the notes after the results.", "structure": {"cell": {"a": 7.394, "c": 4.305}, "sites": [["Ce", "3f", 0.418, 0, 0], ["Cu", "1a", 0, 0, 0], ["Cu", "2d", "1/3", "2/3", 0.5], ["In", "3g", 0.7561, 0, 0.5]], "relaxed_in": "r²SCAN", "starting_structure": "a calculated one from the Materials Project"}, "values": {"mean_charges_e": {"Ce": 1.29, "Cu": -0.86, "In": -0.43}, "charges_of_unlike_sites_e": {"Cu1": -0.68, "Cu2": -0.95}, "mean_basin_volumes_Å3": {"Ce": 22.8, "Cu": 20.1, "In": 25.0}}, "ground_state": {"method": "r²SCAN", "program": "our DFT code", "energy_above_hull_meV_per_atom": 0, "magnetic_order": "antiferromagnetic"}, "notes_on_the_results": {"notes": ["The remaining notes are on the crystal's structure and ground state.", "Learned potentials relaxed some other structures of this formula and put them higher, and DFT didn't calculate them, so one may still be lower.", "In its magnetic order, a distortion shifts atoms by up to 0.03 Å, which is averaged out in the structure that is given."]}, "run_times": {"this_property": ["Our DFT code, r²SCAN single point with Bader charges (18 atoms, 288 k-points, spin-polarised): 17 min on 32 vCPUs (AMD EPYC)."]}}